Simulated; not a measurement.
{"formula": "Na2SrMgBi2", "space_group": "Pmc2_1", "property": "relaxed structure and formation energy", "method": {"name": "r²SCAN+rVV10", "program": "our DFT code"}, "notes": ["A learned potential took the relaxation's first steps, and DFT finished it. No distortion of lower symmetry was looked for, except any that an order of spins or orbitals brings, so the crystal may be unstable against one.", "The hull is built from a list of measured and predicted phases of these elements, in the same method. Most of those were relaxed by a learned potential and then loosely by DFT, which in a few left the potential's cell as it was.", "Without spin–orbit coupling, which lowers free atoms of Tl, Pb, Bi and Po, the cohesive energy is too high.", "A label such as Na1 counts that element's sites, in the structure's order.", "The formation energy is relative to bcc Na, fcc Sr (ferromagnetic in r²SCAN+rVV10, unlike the real metal; the moments lower that metal by about 8 meV per Sr atom), hcp Mg and rhombohedral Bi.", "Our list of phases has no other structure of this formula, so none was compared.", "Without spin–orbit coupling, the gap in r²SCAN+rVV10 of a compound of Pb, Bi or Po can be far wider than the real one, as it is in PbTe and Bi₂Te₃.", "With spin–orbit coupling a gap in r²SCAN+rVV10 is usually too narrow, so it needn't be nearer the real one than the gap without."], "caution": "Some of these results are doubtful; see the notes after them.", "values": {"formation_energy_eV_per_atom": -0.726, "energy_above_hull_meV_per_atom": 0, "cohesive_energy_eV_per_atom": 2.58, "band_gap_eV": 0.49, "gap_is_direct": true, "least_direct_gap_eV": 0.49, "density_g_per_cm3": 5.19, "volume_Å3_per_atom": 30.72, "magnetic_order": "none", "formation_energy_with_spin_orbit_eV_per_atom": -0.707, "band_gap_with_spin_orbit_eV": 0.0, "states_at_fermi_level_with_spin_orbit_per_eV_per_atom": null, "dimensions_of_bonding": 3, "is_polar": true, "nearest_neighbours_Å": {"Mg–Bi": 2.92, "Na–Bi": 3.12, "Sr–Bi": 3.34}, "neighbours": {"Na1": "4 Bi (1 at 3.12, 1 at 3.15 and 2 at 3.18 Å), 4 Na (2 at 3.63 and 2 at 3.69 Å), 2 Mg at 3.67 Å and 2 Sr at 3.79 and 3.91 Å", "Na2": "5 Bi (1 at 3.40, 2 at 3.49 and 2 at 3.69 Å), 4 Na (2 at 3.63 and 2 at 3.69 Å), 2 Mg at 3.72 and 3.79 Å and 2 Sr at 4.15 Å", "Sr": "5 Bi (1 at 3.34 and 4 at 3.44 Å), 4 Mg (2 at 3.58 and 2 at 3.93 Å) and 4 Na (1 at 3.79, 1 at 3.91 and 2 at 4.15 Å)", "Mg": "4 Bi (2 at 2.92 and 2 at 3.08 Å), 4 Sr (2 at 3.58 and 2 at 3.93 Å) and 4 Na (2 at 3.67, 1 at 3.72 and 1 at 3.79 Å)", "Bi1": "2 Mg at 2.92 Å, 6 Na at 3.12 to 3.69 Å and 1 Sr at 3.34 Å", "Bi2": "2 Mg at 3.08 Å, 3 Na (2 at 3.18 and 1 at 3.40 Å) and 4 Sr at 3.44 Å"}, "lowest_mixture_of_other_formulas": [{"formula": "NaMgBi", "space_group": "P4/nmm", "share_of_atoms": 0.5, "formation_energy_eV_per_atom": -0.52, "structure_is_by_analogy": true}, {"formula": "NaSrBi", "space_group": "P-62m", "share_of_atoms": 0.5, "formation_energy_eV_per_atom": -0.919, "structure_is_by_analogy": true}], "energy_above_that_mixture_meV_per_atom": -7}, "structure": {"cell": {"a": 4.89, "b": 9.221, "c": 8.175}, "sites": [["Na", "2a", 0, 0.1654, 0], ["Na", "2b", 0.5, 0.0796, 0.3236], ["Sr", "2a", 0, 0.442, 0.3619], ["Mg", "2b", 0.5, 0.3103, 0.7071], ["Bi", "2a", 0, 0.1569, 0.6147], ["Bi", "2b", 0.5, 0.376, 0.0762]], "relaxed_in": "r²SCAN+rVV10", "before_relaxation": {"source": "a calculated one, made by putting other elements into a structure from the Materials Project or the Crystallography Open Database and relaxing it with the learned potential PET-OMat", "space_group": "Pmc2_1", "cell": {"a": 4.959, "b": 9.379, "c": 8.27}, "sites": [["Na", "2a", 0, 0.1645, 0], ["Na", "2b", 0.5, 0.0846, 0.3247], ["Sr", "2a", 0, 0.4425, 0.362], ["Mg", "2b", 0.5, 0.3123, 0.7061], ["Bi", "2a", 0, 0.1579, 0.6136], ["Bi", "2b", 0.5, 0.3763, 0.0753]]}}, "notes_on_the_results": {"notes": ["The values with spin–orbit coupling rest on a further run, with no atom moved. All the others leave it out. In our tests on six compounds, our DFT code and VASP differed by 0.01 eV per atom on average in the coupling's effect on the formation energy. Its states at the Fermi level have no value with spin–orbit coupling, since the mesh of k-points doesn't resolve so few.", "With a gap as narrow as this crystal's, r²SCAN+rVV10 can put the wrong valley lowest, as it does in Ge.", "No moments survive from a start with parallel spins.", "The band gap is direct, at Γ.", "With spin–orbit coupling any gap is at most 0.05 eV."], "on_the_method": {"known_error": "On compounds with a large volume per atom in our tests, it missed measured formation enthalpies by 0.06 eV per atom and volumes by 1.7% on average. Its competing phases and elements may have used any of our builds. Put on one zero, their energies agreed within 0.13 meV per atom in nine of ten, but about one magnetic run in fifty ended in another state."}}, "run_times": {"relaxation_and_ground_state": ["The learned potential PET-MAD, first guess at the structure, which DFT may not use (12 atoms): 14 s on 4 vCPUs (Intel Xeon).", "Our DFT code, r²SCAN+rVV10 single point, 3 runs (12 atoms): from 15 s (45 k-points) to 29 s (108 k-points) on 4 vCPUs (Intel Xeon), summing to 67 s.", "Our DFT code, r²SCAN+rVV10 relaxation (12 atoms, 54 k-points, 5 steps): 7 s on 16 vCPUs (AMD EPYC).", "Our DFT code, r²SCAN+rVV10 single point with band energies (12 atoms, 60 k-points, bands at 87 k-points): 13 s on 16 vCPUs (AMD EPYC).", "Our DFT code, r²SCAN+rVV10 single point with band energies (12 atoms, 60 k-points, bands at 4 k-points): 32 s on 4 vCPUs (Intel Xeon).", "Our DFT code, r²SCAN+rVV10+SOC single point with band energies, 2 runs (12 atoms, 45 k-points): 12 s (bands at 11 k-points) and 14 s (with a search for the band edges over many further k-points) on 16 vCPUs (AMD EPYC).", "Our DFT code, r²SCAN+rVV10+SOC single point with density of states (12 atoms, 54 k-points, 432-point k-mesh for the density of states): 92 s on 16 vCPUs (AMD EPYC).", "Together these used 44 vCPU-minutes."]}}